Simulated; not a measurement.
{"formula": "CuScS2", "space_group": "Pnma", "property": "band gap", "method": {"name": "HSE06, without phonons or spin–orbit coupling, but for the values that name the coupling", "program": "dft", "known_error": "In our tests on 80 compounds of Cu or Ag, HSE06 missed the measured gap by 0.35 eV on average, and was usually too narrow."}, "notes": ["HSE06's band edges were sought on its k-mesh, at points where the ground state's bands lie at or near their edges, and where its own levels pointed to a narrower gap. So a place that symmetry doesn't fix is usually taken from those bands, and is only rough.", "Coordinates of k are in the reciprocal axes of the conventional cell."], "caution": "The crystal's structure or ground state is in some doubt; see the notes after the results.", "structure": {"cell": {"a": 12.73, "b": 3.758, "c": 6.075}, "sites": [["Cu", "4c", 0.0506, 0.25, 0.1165], ["Sc", "4c", 0.3668, 0.25, -0.0073], ["S", "4c", 0.0413, 0.25, 0.7354], ["S", "4c", 0.212, 0.25, 0.271]], "relaxed_in": "r²SCAN", "starting_structure": "a guess, made by putting other elements into another crystal's structure, and relaxing or resizing it with learned potentials"}, "values": {"band_gap_eV": 2.19, "gap_type": "indirect", "valence_top_at": "Γ", "conduction_bottom_at": "near k = (0, 0, 0.4)", "least_direct_gap_eV": 2.38, "least_direct_gap_at": "Γ", "band_gap_with_spin_orbit_eV": 2.19}, "measured": ["Measured on ScCuS2 (P3m1): band gap 2.05 eV (powder, diffuse reflection spectroscopy).", "Measured on ScCuS2 (P3m1): band gap 1.8 eV (optical absorption).", "Measured on ScCuS2 (P3m1): smallest direct gap 2.3 eV (optical absorption)."], "ground_state": {"method": "r²SCAN", "program": "dft", "energy_above_hull_meV_per_atom": 12, "band_gap_eV": 1.4, "magnetic_order": "none"}, "notes_on_the_results": {"notes": ["Spin–orbit coupling doesn't change the gap in r²SCAN on this structure, and so is taken not to change HSE06's.", "The remaining notes are on the crystal's structure and ground state.", "The crystal lies 12 meV per atom above another structure of this formula, a measured one (COD 1527295) in space group P3m1."]}, "run_times": {"this_property": ["HSE06 single point with band energies (16 atoms, 64 k-points, bands at 2 k-points): 39 s on 16 vCPUs (AMD EPYC).", "r²SCAN+SOC single point with band energies (16 atoms, 30 k-points, with a search for the band edges over many further k-points): 19 s on 16 vCPUs (AMD EPYC).", "Together these used 15 vCPU-minutes.", "Of these, the runs added for a study of the band edges with spin–orbit coupling (methods run: r²SCAN+SOC) used 5.1 vCPU-minutes.", "A calculation may also rest on runs that weren't added for it."]}}